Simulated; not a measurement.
{"formula": "LiPuI3", "space_group": "P2_1/m", "property": "refractive index and optical absorption", "method": {"name": "r²SCAN+rVV10 by independent particles, moved to HSE06's gap, without excitons, local fields, phonons or spin–orbit coupling", "program": "dft", "known_error": "We have no test on magnets, and in our tests on 54 other crystals with direct gaps over 1.2 eV, it missed the refractive index measured below the gap by 3% on average."}, "notes": ["In a magnet one shift for all transitions is crude, and those within an ion's own shell, which colour many such crystals, are missing. With Pu, spin–orbit coupling could lower the edge by anything from almost nothing to about 1.2 eV, and no value from this spectrum is corrected for that. If p, d or f levels of Pu and I form a band edge, spin–orbit coupling mixes them, which can brighten a weak or forbidden transition, though not one that parity forbids, and can shrink the spread between polarisations. r²SCAN+rVV10 misplaces the f levels of Pu, so the transitions from or to them are unreliable.", "Spin–orbit coupling, which is left out, splits a partly filled f shell, and may change the gap and this spectrum markedly.", "The onsets share the error of HSE06's gap. We have no test on such magnets, and in our tests on four magnetic dioxides of actinides HSE06 missed the measured gap by 0.3 eV on average.", "Coordinates of k are in the reciprocal axes of the conventional cell.", "The remaining notes are on the crystal's structure and ground state.", "A partly filled 5f shell has several states in r²SCAN, and a calculation can end in one that is up to 0.1 eV per atom above the lowest, with another gap and another ranking of the magnetic orders. In our tests, r²SCAN put plutonium's dihalides, Pu₂Cl₅ and Pu₂Br₅ 50 to 150 meV per atom below mixtures of the metal and the trihalide. That is doubtful, since a study of the phase diagram of Pu and PuCl₃ found no lower chloride (Los Alamos report LADC-5728).", "r²SCAN puts the filled 5f levels of plutonium too high and the empty ones too low, so the real gap may be much wider than r²SCAN's, as it was by 1.5 to 2 eV in our tests of three dioxides.", "The ground state's two gaps alone don't show whether spin–orbit coupling has inverted the bands.", "r²SCAN+rVV10 can choose the wrong magnetic order, or give one to a crystal that really has none."], "caution": "Some of these results are doubtful; see the notes after them.", "structure": {"cell": {"a": 7.997, "b": 4.315, "c": 10.562, "beta": 93.36}, "sites": [["Li", "2e", 0.1158, 0.25, 0.4024], ["Pu", "2e", 0.4246, 0.25, 0.8554], ["I", "2e", 0.0808, 0.25, 0.6662], ["I", "2e", 0.4388, 0.25, 0.3349], ["I", "2e", 0.7807, 0.25, -0.0033]], "relaxed_in": "r²SCAN+rVV10", "starting_structure": "a calculated one from the Alexandria database"}, "values": {"refractive_index_at_long_wavelengths": 3.16, "electronic_permittivity": 9.97, "refractive_index_at_589_nm": 1.99, "refractive_index_at_589_nm_by_polarisation": {"at 20° from c": 1.86, "along b": 1.94, "at 17° from a": 2.17}, "birefringence_at_long_wavelengths": 1.971, "birefringence_at_589_nm": 0.314, "abbe_number": null, "onset_of_direct_absorption_at_1_per_μm_eV": 0.47, "onset_above_band_gap_eV": 0.0, "onset_of_direct_absorption_at_10_per_μm_eV": 0.53, "direct_absorption_at_589_nm_per_μm": 5.9, "efficiency_of_an_ideal_solar_cell_0.5_μm_thick_by_direct_absorption_percent": 13.3}, "ground_state": {"method": "r²SCAN+rVV10", "program": "dft", "energy_above_hull_meV_per_atom": 49, "magnetic_order": "ferromagnetic", "kind_of_order_is_decided_in_this_method": false}, "notes_on_the_results": {"notes": ["Every transition is moved up by 0.22 eV, which makes the least direct gap 0.47 eV, as in HSE06. That is also its band gap.", "The transition across r²SCAN+rVV10's least direct gap, at a point near k = (0.2, 0, 0.48), is forbidden or nearly so: its Kane energy 2|p|²/m is under 0.01 eV. No transition at that point up to 3.0 eV higher has a mean Kane energy of 1 eV. But absorption is strong just above that gap, so the transition across the least direct gap doesn't describe the edge.", "Some polarisation reaches 1 per μm at 0.47 eV, and at 0.60 eV all of them do, a spread of 0.13 eV. The first polarisation lies along b and the last at 18° from a, 90° apart.", "Up to 7 eV, the mean ε₂, smoothed by 0.1 eV, has peaks of 13 at 0.6 eV and 1.1 at 2.0 eV.", "Light of 589 nm lies above the direct gap, so the index there is the real part of a complex one, which we haven't tested and which can change fast with the wavelength. The mean index rises by 0.0151 from 656 to 486 nm, for an Abbe number of 65.8, which doesn't count, since the crystal absorbs at or near those wavelengths.", "Sunlight (AM1.5G) offers 66.8 mA/cm² above the band gap of 0.47 eV, of which a film 500 nm thick on a mirror, with no reflection at its front, absorbs 66.0. With only the radiative loss of a perfect absorber with that gap, a film's efficiency would be 13.3%.", "Where absorption is strong near so narrow a direct gap, a small error in that gap changes the index greatly, even at long wavelengths. So the index, the permittivity and any birefringence may be far off.", "The remaining notes are on the crystal's structure and ground state.", "The ground state's moments on plutonium are the spins alone, without the orbital moments that spin–orbit coupling brings. The real moments on plutonium, and their order, may be quite different, or they may vanish.", "The magnetic order is undecided, since the lowest states are too close to rank with confidence."]}, "run_times": {"this_property": ["HSE06 single point with band energies, 3 runs (10 atoms, 30 k-points, spin-polarised): from 15 min to 39 min (both of those: bands at 7 k-points) on 16 vCPUs (Intel Xeon), summing to 73 min.", "PBEsol+U single point, 2 runs (10 atoms, 8 k-points, spin-polarised): 42 s to 3.5 min each on 4 vCPUs (Intel Xeon).", "PBEsol+U search for the lowest filling of the orbitals (10 atoms, 8 k-points, spin-polarised, light settings): 3.7 min on 4 vCPUs (Intel Xeon).", "r²SCAN+rVV10 single point with independent-particle optics, 2 runs (10 atoms, 120 k-points, spin-polarised): 1.8 min (1 k-point for the optics, 39 empty bands) and 12 min (86 empty bands, k·p interpolation between the k-points) on 16 vCPUs (Intel Xeon).", "Together these used 24 vCPU-hours."]}}